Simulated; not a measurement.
{"series": "A free film of a compound in the phase α (corundum, R-3c) with (10-10) faces, 9 layers of cations thick, at its crystal's own lattice, bare", "what_changes": "the compound", "about": "These values are gathered from the members' own records, and the series may have further members that aren't given here. A pair of members is compared in the methods that have both. The methods disagree on it if two put it in opposite orders, each by more than any stated margin, and it's otherwise too close to tell if one is within that margin. Signs are counted likewise. A percentage is null where the mean size is within the margin. Agreement between methods doesn't show that they're right.", "quantities": [{"quantity": "the mean surface energy of its two faces, in J/m²", "methods_and_checks": ["Single points, in VASP unless another code is named, on r²SCAN+rVV10 structures that the learned potential PET-MAD searched, at 0 K with static nuclei. One-shot HSE06 is HSE06's energy and levels on r²SCAN+rVV10's orbitals, without self-consistency. r²SCAN+rVV10's bare surface energies, as means over Wulff shapes, against 17 measured on oxides, nearly all by calorimetry on powders: 28% off on average (our mark is 25%), and 7 are too large in size; the changes between them are 79% off (mark 50%), and 37 of 49 go the right way. This missed our marks. The measurements disagree too: monoclinic ZrO2 has 3.45 J/m² by its heat of solution (Radha et al., 2009), and 1.93 by that of adsorbing water (Drazin and Castro, 2015). r²SCAN+rVV10's shifts of the outer atoms, against 18 from diffraction on TiO2, Al2O3, MgO and ZnO: 64% off on average (our mark is 40%), and 12 are too large in size; 16 of 18 have the right sign. This missed our marks. A search with twice the effort, from another seed, found a lower form, by over 0.02 J/m², in 0 of 40 bare films that keep their phase. The largest gain was 0.00 J/m², or 0% of their mean surface energy. The records give the forms so found, but a film with no such start may have missed as much."], "members": [{"member": "Al2O3", "r²SCAN+rVV10": 2.661, "r²SCAN": 2.403, "PBEsol": 2.298, "LDA": 2.603, "one-shot HSE06": 2.228}, {"member": "Ga2O3", "r²SCAN+rVV10": 2.033, "r²SCAN": 1.759, "PBEsol": 1.595, "LDA": 1.886, "one-shot HSE06": 1.555}], "agreement": {"margin": 0.02, "all methods": {"on_each_member's_sign": {"agree": 2, "disagree": 0}, "on_each_pair's_order": {"agree": 1, "disagree": 0}}, "r²SCAN against r²SCAN+rVV10": {"on_each_member's_sign": {"agree": 2, "disagree": 0}, "on_each_pair's_order": {"agree": 1, "disagree": 0}, "mean_difference": -0.266, "mean_absolute_difference_as_percent_of_the_mean_size": 11.3, "mean_absolute_difference_in_changes_between_members_as_percent_of_their_mean_size": 2.5}, "PBEsol against r²SCAN+rVV10": {"on_each_member's_sign": {"agree": 2, "disagree": 0}, "on_each_pair's_order": {"agree": 1, "disagree": 0}, "mean_difference": -0.4, "mean_absolute_difference_as_percent_of_the_mean_size": 17.1, "mean_absolute_difference_in_changes_between_members_as_percent_of_their_mean_size": 11.9}, "LDA against r²SCAN+rVV10": {"on_each_member's_sign": {"agree": 2, "disagree": 0}, "on_each_pair's_order": {"agree": 1, "disagree": 0}, "mean_difference": -0.102, "mean_absolute_difference_as_percent_of_the_mean_size": 4.4, "mean_absolute_difference_in_changes_between_members_as_percent_of_their_mean_size": 14.2}, "one-shot HSE06 against r²SCAN+rVV10": {"on_each_member's_sign": {"agree": 2, "disagree": 0}, "on_each_pair's_order": {"agree": 1, "disagree": 0}, "mean_difference": -0.455, "mean_absolute_difference_as_percent_of_the_mean_size": 19.4, "mean_absolute_difference_in_changes_between_members_as_percent_of_their_mean_size": 7.2}}}, {"quantity": "the film's energy over the compound's usual crystal, in meV per cation", "methods_and_checks": ["Single points, in VASP unless another code is named, on r²SCAN+rVV10 structures that the learned potential PET-MAD searched, at 0 K with static nuclei. One-shot HSE06 is HSE06's energy and levels on r²SCAN+rVV10's orbitals, without self-consistency. r²SCAN+rVV10's bare surface energies, as means over Wulff shapes, against 17 measured on oxides, nearly all by calorimetry on powders: 28% off on average (our mark is 25%), and 7 are too large in size; the changes between them are 79% off (mark 50%), and 37 of 49 go the right way. This missed our marks. The measurements disagree too: monoclinic ZrO2 has 3.45 J/m² by its heat of solution (Radha et al., 2009), and 1.93 by that of adsorbing water (Drazin and Castro, 2015). r²SCAN+rVV10's shifts of the outer atoms, against 18 from diffraction on TiO2, Al2O3, MgO and ZnO: 64% off on average (our mark is 40%), and 12 are too large in size; 16 of 18 have the right sign. This missed our marks. A search with twice the effort, from another seed, found a lower form, by over 0.02 J/m², in 0 of 40 bare films that keep their phase. The largest gain was 0.00 J/m², or 0% of their mean surface energy. The records give the forms so found, but a film with no such start may have missed as much."], "members": [{"member": "Al2O3", "r²SCAN+rVV10": 568.1, "r²SCAN": 513.0, "PBEsol": 490.7, "LDA": 555.7, "one-shot HSE06": 475.7}, {"member": "Ga2O3", "r²SCAN+rVV10": 471.4, "r²SCAN": 437.5, "PBEsol": 395.5, "LDA": 432.3, "one-shot HSE06": 434.0}], "agreement": {"margin": 3.0, "all methods": {"on_each_member's_sign": {"agree": 2, "disagree": 0}, "on_each_pair's_order": {"agree": 1, "disagree": 0}}, "r²SCAN against r²SCAN+rVV10": {"on_each_member's_sign": {"agree": 2, "disagree": 0}, "on_each_pair's_order": {"agree": 1, "disagree": 0}, "mean_difference": -44.5, "mean_absolute_difference_as_percent_of_the_mean_size": 8.6, "mean_absolute_difference_in_changes_between_members_as_percent_of_their_mean_size": 21.9}, "PBEsol against r²SCAN+rVV10": {"on_each_member's_sign": {"agree": 2, "disagree": 0}, "on_each_pair's_order": {"agree": 1, "disagree": 0}, "mean_difference": -76.7, "mean_absolute_difference_as_percent_of_the_mean_size": 14.7, "mean_absolute_difference_in_changes_between_members_as_percent_of_their_mean_size": 1.6}, "LDA against r²SCAN+rVV10": {"on_each_member's_sign": {"agree": 2, "disagree": 0}, "on_each_pair's_order": {"agree": 1, "disagree": 0}, "mean_difference": -25.7, "mean_absolute_difference_as_percent_of_the_mean_size": 5.0, "mean_absolute_difference_in_changes_between_members_as_percent_of_their_mean_size": 27.6}, "one-shot HSE06 against r²SCAN+rVV10": {"on_each_member's_sign": {"agree": 2, "disagree": 0}, "on_each_pair's_order": {"agree": 1, "disagree": 0}, "mean_difference": -64.9, "mean_absolute_difference_as_percent_of_the_mean_size": 12.5, "mean_absolute_difference_in_changes_between_members_as_percent_of_their_mean_size": 56.9}}}, {"quantity": "the film's gap, in eV", "methods_and_checks": ["Single points, in VASP unless another code is named, on r²SCAN+rVV10 structures that the learned potential PET-MAD searched, at 0 K with static nuclei. One-shot HSE06 is HSE06's energy and levels on r²SCAN+rVV10's orbitals, without self-consistency. The crystals' ionisation energies in HSE06, one-shot or self-consistent, against 9 from photoemission on oxides and GaN: 7% off on average (our mark is 10%), and 3 are too large in size; the changes between them are 71% off (mark 50%), and 24 of 27 go the right way. This missed our marks. A search with twice the effort, from another seed, found a lower form, by over 0.02 J/m², in 0 of 40 bare films that keep their phase. The largest gain was 0.00 J/m², or 0% of their mean surface energy. The records give the forms so found, but a film with no such start may have missed as much. One-shot gaps are wider than self-consistent ones by 10% in TiO2, 32% in CeO2, and within 5% of them in our other compounds that had both."], "members": [{"member": "Al2O3", "r²SCAN+rVV10": 4.55, "one-shot HSE06": 5.55}, {"member": "Ga2O3", "r²SCAN+rVV10": 2.43, "one-shot HSE06": 3.59}], "agreement": {"margin": 0.05, "one-shot HSE06 against r²SCAN+rVV10": {"on_each_member's_sign": {"agree": 2, "disagree": 0}, "on_each_pair's_order": {"agree": 1, "disagree": 0}, "mean_difference": 1.08, "mean_absolute_difference_as_percent_of_the_mean_size": 30.9, "mean_absolute_difference_in_changes_between_members_as_percent_of_their_mean_size": 7.5}}}, {"quantity": "the crystal's ionisation energy through the film's faces, as their mean, in eV", "methods_and_checks": ["Single points, in VASP unless another code is named, on r²SCAN+rVV10 structures that the learned potential PET-MAD searched, at 0 K with static nuclei. One-shot HSE06 is HSE06's energy and levels on r²SCAN+rVV10's orbitals, without self-consistency. The crystals' ionisation energies in HSE06, one-shot or self-consistent, against 9 from photoemission on oxides and GaN: 7% off on average (our mark is 10%), and 3 are too large in size; the changes between them are 71% off (mark 50%), and 24 of 27 go the right way. This missed our marks. A search with twice the effort, from another seed, found a lower form, by over 0.02 J/m², in 0 of 40 bare films that keep their phase. The largest gain was 0.00 J/m², or 0% of their mean surface energy. The records give the forms so found, but a film with no such start may have missed as much. One-shot gaps are wider than self-consistent ones by 10% in TiO2, 32% in CeO2, and within 5% of them in our other compounds that had both."], "members": [{"member": "Al2O3", "r²SCAN+rVV10": 7.89, "one-shot HSE06": 8.7}, {"member": "Ga2O3", "r²SCAN+rVV10": 7.84, "one-shot HSE06": 8.62}], "agreement": {"margin": 0.05, "one-shot HSE06 against r²SCAN+rVV10": {"on_each_member's_sign": {"agree": 2, "disagree": 0}, "on_each_pair's_order": {"agree": 0, "disagree": 0, "too_close_to_tell": 1}, "mean_difference": 0.795, "mean_absolute_difference_as_percent_of_the_mean_size": 10.1, "mean_absolute_difference_in_changes_between_members_as_percent_of_their_mean_size": null}}}, {"quantity": "the mean surface stress, in N/m", "methods_and_checks": ["Single points, in VASP unless another code is named, on r²SCAN+rVV10 structures that the learned potential PET-MAD searched, at 0 K with static nuclei. One-shot HSE06 is HSE06's energy and levels on r²SCAN+rVV10's orbitals, without self-consistency. It hasn't been checked against measurements. A search with twice the effort, from another seed, found a lower form, by over 0.02 J/m², in 0 of 40 bare films that keep their phase. The largest gain was 0.00 J/m², or 0% of their mean surface energy. The records give the forms so found, but a film with no such start may have missed as much."], "members": [{"member": "Al2O3", "r²SCAN+rVV10": 3.9}, {"member": "Ga2O3", "r²SCAN+rVV10": 1.58}]}]}